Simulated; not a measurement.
{"formula": "LaScZnAl", "space_group": "F-43m", "property": "relaxed structure and formation energy", "method": {"name": "r²SCAN", "program": "dft", "known_error": "On alloys and other crystals with few anions or none in our tests, it missed measured formation enthalpies by 0.05 eV per atom and volumes by 1.5% on average. Its competing phases and elements may have used any of our builds. Put on one zero, their energies agreed within 0.13 meV per atom in nine of ten, but about one magnetic run in fifty ended in another state."}, "notes": ["A learned potential took the relaxation's first steps, and DFT finished it. No distortion of lower symmetry was looked for, except any that an order of spins or orbitals brings, so the crystal may be unstable against one.", "The hull is built from a list of measured and predicted phases of these elements, in the same method. Most of those were relaxed by a learned potential and then loosely by DFT, which in a few left the potential's cell as it was.", "In our tests the cohesive energies of 22 transition metals missed by 0.4 eV per atom on average, and a compound carries its elements' errors in proportion.", "The states at the Fermi level are averaged over about 0.1 eV.", "Our list of phases has no other structure of this formula, so none was compared."], "structure": {"cell": {"a": 7.186}, "sites": [["La", "4a", 0, 0, 0], ["Sc", "4b", 0.5, 0.5, 0.5], ["Zn", "4c", 0.25, 0.25, 0.25], ["Al", "4d", 0.75, 0.75, 0.75]], "relaxed_in": "r²SCAN", "before_relaxation": {"source": "a calculated one from the Alexandria database", "space_group": "F-43m", "cell": {"a": 7.196}, "sites": [["La", "4a", 0, 0, 0], ["Sc", "4b", 0.5, 0.5, 0.5], ["Zn", "4c", 0.25, 0.25, 0.25], ["Al", "4d", 0.75, 0.75, 0.75]]}}, "values": {"formation_energy_eV_per_atom": -0.341, "energy_above_hull_meV_per_atom": 96, "cohesive_energy_eV_per_atom": 3.6, "band_gap_eV": 0.0, "states_at_fermi_level_per_eV_per_atom": 0.68, "unenhanced_sommerfeld_coefficient_mJ_per_K2_per_mol_of_atoms": 1.6, "density_g_per_cm3": 4.94, "volume_Å3_per_atom": 23.19, "magnetic_order": "none", "dimensions_of_bonding": 3, "is_polar": false, "nearest_neighbours_Å": {"La–Zn": 3.11, "Sc–Al": 3.11, "Sc–Zn": 3.11}, "neighbours": {"La": "4 Zn at 3.11 Å, 4 Al at 3.11 Å and 6 Sc at 3.59 Å", "Sc": "4 Zn at 3.11 Å, 4 Al at 3.11 Å and 6 La at 3.59 Å", "Zn": "4 La at 3.11 Å and 4 Sc at 3.11 Å", "Al": "4 Sc at 3.11 Å and 4 La at 3.11 Å"}, "shortest_distances_of_other_pairs_Å": {"Zn–Al": 3.59}, "lowest_mixture_of_other_formulas": [{"formula": "LaAl", "space_group": "Cmcm", "share_of_atoms": 0.5, "formation_energy_eV_per_atom": -0.466, "structure_is_from": "the Materials Project"}, {"formula": "ScZn", "space_group": "Pm-3m", "share_of_atoms": 0.5, "formation_energy_eV_per_atom": -0.407, "structure_is_from": "the Materials Project"}], "energy_above_that_mixture_meV_per_atom": 96}, "notes_on_the_results": {"notes": ["The formation energy is relative to double hcp La, hcp Sc (ferromagnetic in r²SCAN, unlike the real metal; the moments lower that metal by about 40 meV per Sc atom), hcp Zn and fcc Al.", "No lower state came from starting with parallel or opposed spins."]}, "run_times": {"relaxation_and_ground_state": ["The learned potential PET-MAD, first guess at the structure, which DFT may not use (4 atoms): 8 s on 4 vCPUs (AMD EPYC).", "r²SCAN single point, 9 runs: from 5 s (4 atoms, 7×7×7 k-mesh, spin-polarised, light settings) to 16 s (8 atoms, 256 k-points, spin-polarised, light settings) on 4 vCPUs (AMD EPYC), summing to 70 s.", "r²SCAN relaxation, 2 runs (4 atoms, 4 steps): 9 s (432 k-points) and 16 s (13×13×13 k-mesh) on 4 vCPUs (AMD EPYC).", "r²SCAN single point with band energies (4 atoms, 8×8×8 k-mesh, bands at 96 k-points): 11 s on 4 vCPUs (AMD EPYC).", "Together these used 7.6 vCPU-minutes."]}}